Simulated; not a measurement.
{"formula": "C18H16FNO2S2", "space_group": "P-1", "property": "electric field gradients and quadrupole couplings", "method": {"name": "r²SCAN+rVV10", "program": "dft", "known_error": "In our tests on 74 crystals, 83 quadrupole couplings of various elements lay typically 10% from the measured ones, and within 25% four times in five, though small ones can be far off."}, "notes": ["The gradients are for atoms at rest. Vzz is the tensor's principal value of largest size. A coupling is the size of eQVzz/h, for the isotope's tabulated quadrupole moment Q (Stone, IAEA, INDC(NDS)-0833, 2021). A site's number counts its element's sites in the structure's order.", "Our tests had no ²H, and no ¹⁴N in a molecule. Where water or a CH₃, NH₃ or NH₄ group turns, a measured coupling is an average, and can be far smaller.", "The remaining notes are on the crystal's structure and ground state.", "In a crystal of molecules, the gap in r²SCAN+rVV10 was typically 35 to 45% narrower than by G₀W₀ in our tests."], "caution": "Some of these results are doubtful; see the notes after them.", "structure": {"cell": {"a": 7.928, "b": 10.302, "c": 11.164, "alpha": 110.41, "beta": 103.88, "gamma": 101.14}, "sites": [["C", "2i", 0.0175, 0.3197, 0.083], ["C", "2i", 0.0402, 0.0325, 0.7503], ["C", "2i", 0.064, 0.6758, 0.0411], ["C", "2i", 0.0913, 0.7594, 0.8684], ["C", "2i", 0.1588, 0.0499, 0.3142], ["C", "2i", 0.2119, 0.3934, 0.1575], ["C", "2i", 0.2302, 0.5022, 0.4073], ["C", "2i", 0.2484, 0.7435, 0.1123], ["C", "2i", 0.256, 0.1061, 0.2451], ["C", "2i", 0.2517, 0.0719, 0.4464], ["C", "2i", 0.2607, 0.4655, 0.766], ["C", "2i", 0.2761, 0.8292, 0.9394], ["C", "2i", 0.3063, 0.4686, 0.2947], ["C", "2i", 0.3511, 0.819, 0.0599], ["C", "2i", 0.4399, 0.1846, 0.3064], ["C", "2i", 0.4352, 0.1486, 0.5085], ["C", "2i", 0.4547, 0.5101, 0.7757], ["C", "2i", 0.4714, 0.7941, 0.5616], ["H", "2i", 0.0166, 0.3822, 0.9171], ["H", "2i", 0.0319, 0.7686, 0.775], ["H", "2i", 0.0678, 0.1326, 0.7351], ["H", "2i", 0.0877, 0.0605, 0.8589], ["H", "2i", 0.1208, 0.9678, 0.7044], ["H", "2i", 0.0856, 0.4453, 0.3769], ["H", "2i", 0.187, 0.0871, 0.1412], ["H", "2i", 0.1794, 0.4961, 0.6926], ["H", "2i", 0.1793, 0.0254, 0.5001], ["H", "2i", 0.2087, 0.3475, 0.7289], ["H", "2i", 0.2416, 0.5162, 0.8631], ["H", "2i", 0.3067, 0.4801, 0.4899], ["H", "2i", 0.3084, 0.7388, 0.2078], ["H", "2i", 0.3588, 0.8922, 0.9025], ["H", "2i", 0.5145, 0.2283, 0.2524], ["H", "2i", 0.4937, 0.8378, 0.3903], ["O", "2i", 0.1556, 0.7037, 0.586], ["O", "2i", 0.162, 0.7298, 0.3727], ["N", "2i", 0.4914, 0.5207, 0.3295], ["S", "2i", 0.2391, 0.6909, 0.4818], ["S", "2i", 0.368, 0.3903, 0.0722], ["F", "2i", 0.4699, 0.1121, 0.869]], "relaxed_in": "r²SCAN+rVV10", "starting_structure": "a measured one from the Crystallography Open Database"}, "values": {"sites": {"C1": {"Vzz_1e21_V_per_m2": 1.93, "asymmetry": 0.79}, "C2": {"Vzz_1e21_V_per_m2": 0.74, "asymmetry": 0.06}, "C3": {"Vzz_1e21_V_per_m2": 2.87, "asymmetry": 0.09}, "C4": {"Vzz_1e21_V_per_m2": 2.91, "asymmetry": 0.13}, "C5": {"Vzz_1e21_V_per_m2": 3.51, "asymmetry": 0.2}, "C6": {"Vzz_1e21_V_per_m2": -1.83, "asymmetry": 0.78}, "C7": {"Vzz_1e21_V_per_m2": 2.21, "asymmetry": 0.57}, "C8": {"Vzz_1e21_V_per_m2": 2.48, "asymmetry": 0.18}, "C9": {"Vzz_1e21_V_per_m2": 2.54, "asymmetry": 0.16}, "C10": {"Vzz_1e21_V_per_m2": 2.67, "asymmetry": 0.12}, "C11": {"Vzz_1e21_V_per_m2": 1.16, "asymmetry": 0.19}, "C12": {"Vzz_1e21_V_per_m2": 2.29, "asymmetry": 0.19}, "C13": {"Vzz_1e21_V_per_m2": -1.14, "asymmetry": 0.64}, "C14": {"Vzz_1e21_V_per_m2": -4.46, "asymmetry": 0.81}, "C15": {"Vzz_1e21_V_per_m2": 3.08, "asymmetry": 0.16}, "C16": {"Vzz_1e21_V_per_m2": 3.14, "asymmetry": 0.2}, "C17": {"Vzz_1e21_V_per_m2": -2.49, "asymmetry": 0.18}, "C18": {"Vzz_1e21_V_per_m2": -2.04, "asymmetry": 0.32}, "H1": {"Vzz_1e21_V_per_m2": 2.87, "asymmetry": 0.06, "isotope": "2H", "quadrupole_coupling_size_MHz": 0.198, "highest_NQR_line_MHz": 0.152}, "H2": {"Vzz_1e21_V_per_m2": 2.86, "asymmetry": 0.06, "isotope": "2H", "quadrupole_coupling_size_MHz": 0.198, "highest_NQR_line_MHz": 0.151}, "H3": {"Vzz_1e21_V_per_m2": 2.8, "asymmetry": 0.03, "isotope": "2H", "quadrupole_coupling_size_MHz": 0.194, "highest_NQR_line_MHz": 0.147}, "H4": {"Vzz_1e21_V_per_m2": 2.82, "asymmetry": 0.04, "isotope": "2H", "quadrupole_coupling_size_MHz": 0.195, "highest_NQR_line_MHz": 0.148}, "H5": {"Vzz_1e21_V_per_m2": 2.73, "asymmetry": 0.01, "isotope": "2H", "quadrupole_coupling_size_MHz": 0.188, "highest_NQR_line_MHz": 0.142}, "H6": {"Vzz_1e21_V_per_m2": 2.69, "asymmetry": 0.06, "isotope": "2H", "quadrupole_coupling_size_MHz": 0.186, "highest_NQR_line_MHz": 0.142}, "H7": {"Vzz_1e21_V_per_m2": 2.87, "asymmetry": 0.07, "isotope": "2H", "quadrupole_coupling_size_MHz": 0.198, "highest_NQR_line_MHz": 0.152}, "H8": {"Vzz_1e21_V_per_m2": 2.79, "asymmetry": 0.04, "isotope": "2H", "quadrupole_coupling_size_MHz": 0.193, "highest_NQR_line_MHz": 0.147}, "H9": {"Vzz_1e21_V_per_m2": 2.89, "asymmetry": 0.07, "isotope": "2H", "quadrupole_coupling_size_MHz": 0.199, "highest_NQR_line_MHz": 0.153}, "H10": {"Vzz_1e21_V_per_m2": 2.8, "asymmetry": 0.03, "isotope": "2H", "quadrupole_coupling_size_MHz": 0.194, "highest_NQR_line_MHz": 0.146}, "H11": {"Vzz_1e21_V_per_m2": 2.81, "asymmetry": 0.04, "isotope": "2H", "quadrupole_coupling_size_MHz": 0.194, "highest_NQR_line_MHz": 0.148}, "H12": {"Vzz_1e21_V_per_m2": 2.46, "asymmetry": 0.04, "isotope": "2H", "quadrupole_coupling_size_MHz": 0.17, "highest_NQR_line_MHz": 0.129}, "H13": {"Vzz_1e21_V_per_m2": 2.94, "asymmetry": 0.06, "isotope": "2H", "quadrupole_coupling_size_MHz": 0.203, "highest_NQR_line_MHz": 0.155}, "H14": {"Vzz_1e21_V_per_m2": 2.87, "asymmetry": 0.06, "isotope": "2H", "quadrupole_coupling_size_MHz": 0.198, "highest_NQR_line_MHz": 0.152}, "H15": {"Vzz_1e21_V_per_m2": 2.87, "asymmetry": 0.05, "isotope": "2H", "quadrupole_coupling_size_MHz": 0.198, "highest_NQR_line_MHz": 0.151}, "H16": {"Vzz_1e21_V_per_m2": 2.96, "asymmetry": 0.06, "isotope": "2H", "quadrupole_coupling_size_MHz": 0.204, "highest_NQR_line_MHz": 0.156}, "O1": {"Vzz_1e21_V_per_m2": 12.2, "asymmetry": 0.17, "isotope": "17O", "quadrupole_coupling_size_MHz": 7.53, "highest_NQR_line_MHz": 2.25}, "O2": {"Vzz_1e21_V_per_m2": 12.0, "asymmetry": 0.19, "isotope": "17O", "quadrupole_coupling_size_MHz": 7.42, "highest_NQR_line_MHz": 2.21}, "N": {"Vzz_1e21_V_per_m2": -8.08, "asymmetry": 0.05, "Vzz_axis": "at 55° to its shortest bond (to C)", "isotope": "14N", "quadrupole_coupling_size_MHz": 3.99, "highest_NQR_line_MHz": 3.04}, "S1": {"Vzz_1e21_V_per_m2": -1.36, "asymmetry": 0.23, "isotope": "33S", "quadrupole_coupling_size_MHz": 2.28, "highest_NQR_line_MHz": 1.15}, "S2": {"Vzz_1e21_V_per_m2": 15.2, "asymmetry": 0.47, "isotope": "33S", "quadrupole_coupling_size_MHz": 25.5, "highest_NQR_line_MHz": 13.2}, "F": {"Vzz_1e21_V_per_m2": 27.2, "asymmetry": 0.16}}}, "ground_state": {"method": "r²SCAN+rVV10", "program": "dft", "energy_above_hull_meV_per_atom": 216, "magnetic_order": "none"}, "notes_on_the_results": {"notes": ["By Löwdin's projections, N's p orbital along the axis of Vzz holds 1.57 electrons, and the two across it 1.17 each on average. These counts move charge from anions to cations, so they compare only between sites with like neighbours, and to about 0.03 electron. In our tests such counts followed large changes of a gradient, but not always those of about 10%.", "Where the asymmetry is near 1, Vzz's sign and axis say little.", "The remaining notes are on the crystal's structure and ground state.", "Its volume ends 8% smaller than in the measured structure from which it began. The calculation leaves out thermal and zero-point expansion."]}, "run_times": {"this_property": ["r²SCAN+rVV10 single point with electric field gradients (80 atoms, 60 k-points): 67 s on 16 vCPUs (Intel Xeon).", "r²SCAN+rVV10 single point (80 atoms, 60 k-points): 68 s on 16 vCPUs (Intel Xeon).", "Together these used 36 vCPU-minutes."]}}